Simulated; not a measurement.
{"formula": "Tl2HgUBr8", "space_group": "P2/m", "property": "band gap", "method": {"name": "HSE06, without phonons or spin–orbit coupling", "program": "dft", "known_error": "We have no test on such magnets, and in our tests on four magnetic dioxides of actinides HSE06 missed the measured gap by 0.3 eV on average."}, "notes": ["The least direct gap is taken within one spin.", "Spin–orbit coupling, which is left out, may narrow this gap.", "In our tests on 202 insulators with thallium, it took 0.15 eV off the gap in the median, and up to 1.0.", "Coordinates of k are in the reciprocal axes of the conventional cell.", "The remaining notes are on the crystal's structure and ground state.", "The ground state's moments on uranium are the spins alone, without the orbital moments that spin–orbit coupling brings. The real moments on uranium, and their order, may be quite different, or they may vanish.", "r²SCAN+U can choose the wrong magnetic order, or give one to a crystal that really has none."], "caution": "The crystal's structure or ground state is in some doubt; see the notes after the results.", "structure": {"cell": {"a": 6.962, "b": 9.452, "c": 7.15, "beta": 94.03}, "sites": [["Tl", "2i", 0, 0.2492, 0], ["Hg", "1g", 0.5, 0, 0.5], ["U", "1h", 0.5, 0.5, 0.5], ["Br", "2m", 0.3079, 0, 0.1985], ["Br", "2n", 0.2717, 0.5, 0.1563], ["Br", "4o", 0.2681, 0.2881, 0.6328]], "relaxed_in": "r²SCAN+U (U = 1 eV on uranium)", "starting_structure": "a calculated one from the Alexandria database"}, "values": {"band_gap_eV": 2.76, "gap_type": "indirect, but nearly direct", "valence_top_at": "Γ", "conduction_bottom_at": "zone-boundary point k = (0.5, 0.5, 0)", "least_direct_gap_eV": 2.77, "least_direct_gap_at": "Γ", "band_gap_with_spin_orbit_eV": null, "sizes_of_the_largest_moments_within_atomic_spheres_μB": {"U": 1.93}}, "ground_state": {"method": "r²SCAN+U", "program": "dft", "energy_above_hull_meV_per_atom": 40, "band_gap_eV": 1.54, "band_gap_with_spin_orbit_eV": 1.48, "magnetic_order": "ferromagnetic", "kind_of_order_is_decided_in_this_method": false}, "notes_on_the_results": {"notes": ["Both edges belong to the majority spin.", "HSE06 with spin–orbit coupling isn't set up here for magnets. The change that the coupling makes in r²SCAN+U would leave a gap of 2.71 eV, but what it does to this partly filled shell there needn't hold in HSE06.", "The remaining notes are on the crystal's structure and ground state.", "The magnetic order is undecided, since the lowest states are too close to rank with confidence.", "The gap depends on the order: in r²SCAN+U and on the same k-points, another state, with opposed spins and no net moment, has a gap that is 0.10 eV wider."]}, "run_times": {"this_property": ["HSE06 single point with band energies, 2 runs (12 atoms, 20 k-points, bands at 6 k-points, spin-polarised): 17 to 18 min each on 16 vCPUs (Intel Xeon).", "PBEsol+U single point, 2 runs (12 atoms, 8 k-points, spin-polarised): 15 to 23 s each on 4 vCPUs (Intel Xeon).", "PBEsol+U search for the lowest filling of the orbitals (12 atoms, 8 k-points, spin-polarised, light settings): 85 s on 4 vCPUs (Intel Xeon).", "Together these used 9.6 vCPU-hours."]}}